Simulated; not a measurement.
{"formula": "Ba2CaRuO6", "space_group": "Fm-3m", "property": "plasma frequency and Fermi velocity", "method": {"name": "r²SCAN", "program": "The DFT code and BoltzTraP2 26.3.1", "known_error": "In our tests on 28 metals, its plasma frequencies missed the measured ones by 13% in the median and were mostly too high, most of all in the magnets Fe and FeSn, at 1.7 and 2.6 times the measured."}, "notes": ["BoltzTraP2 interpolated the bands from 145 irreducible k-points. The sums over the Fermi surface are at 300 K, without spin–orbit coupling. The plasma frequency is Drude's, unscreened. All electrons are taken to have one mean free path λ, which isn't calculated. Correlations that make electrons heavier are left out.", "These are the figures of the magnetic order that is given, and can change much with that order.", "The remaining notes are on the crystal's structure and ground state.", "Without a U, r²SCAN can turn an insulating oxide or halide with moments into a metal.", "r²SCAN can give a metal moments that are too large, or that the real one lacks, and can choose the wrong order."], "caution": "The crystal's structure or ground state is in some doubt; see the notes after the results.", "structure": {"cell": {"a": 8.343}, "sites": [["Ba", "8c", 0.25, 0.25, 0.25], ["Ca", "4a", 0, 0, 0], ["Ru", "4b", 0.5, 0.5, 0.5], ["O", "24e", 0.2707, 0, 0]], "relaxed_in": "r²SCAN", "starting_structure": "a calculated one from the Open Quantum Materials Database"}, "values": {"plasma_frequency_eV": 1.31, "rms_fermi_velocity_1e5_m_per_s": 1.24, "resistivity_times_mean_free_path_1e-16_ohm_m2": 37.7, "spin_polarisation_of_current_percent": 100}, "ground_state": {"method": "r²SCAN", "program": "dft", "energy_above_hull_meV_per_atom": 0, "magnetic_order": "ferromagnetic"}, "notes_on_the_results": {"notes": ["The mean plasma frequency is 1.31 eV for the majority spin and 0.00 eV for the minority spin, which add in squares. In these sums the two spins have 0.62 and 0.00 states per eV and atom. With one relaxation time, the current's spin polarisation is 100%, in favour of the majority spin.", "The remaining notes are on the crystal's structure and ground state.", "The Ru ions lie on a symmetry axis and, by a rough count from the net moment, may have their d level partly filled. Uniform strains that split it led to no clearly lower state, but no run started from a Jahn–Teller distortion that alternates from ion to ion. So r²SCAN could have missed a gap that needs such a distortion, or an order of the orbitals or charges.", "The ground state leaves out spin–orbit coupling, which is strong on Ru, and can change or remove the moments, and with them the order and any gap."]}, "run_times": {"this_property": ["r²SCAN single point with band energies, 5 runs (10 atoms, 864 k-points, spin-polarised): from 11 s (bands at 29 k-points) to 19 s (bands at 320 k-points) on 16 vCPUs (AMD EPYC), summing to 68 s.", "BoltzTraP2, band interpolation and Boltzmann transport, 3 runs (10 atoms, 3 bands): from 3 s (29 irreducible k-points) to 3 s (145 irreducible k-points) on 4 vCPUs (AMD EPYC), summing to 9 s.", "Together these used 19 vCPU-minutes."]}}